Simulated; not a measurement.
{"formula": "MnIn(BF4)F2", "space_group": "C2", "property": "surface energy and band edges", "of": {"face": "(1 1 -2)", "terminations": ["half a plane of In, with F at 0.15 Å beneath it as cut", "half a plane of In, with F at 0.20 Å beneath it as cut"]}, "method": {"name": "r²SCAN+U (U = 1.7 eV on Mn) on a slab", "program": "dft"}, "notes": ["The cut leaves half of one plane on each side, and a face that ends in a whole plane can have very different values.", "The cut breaks 1.8 In–F (2.27 Å) and 1.8 Mn–F (2.24 Å) bonds per nm², for the two new faces together.", "The slab's two sides differ, so its energy and stress are their means, and any pair of numbers is in the order of the terminations.", "With a U, the d or f electrons at a face may have several states, and no other was sought.", "The slab is bare and stoichiometric. A learned potential (PET-OMat) chose its cut.", "The remaining notes are on the crystal's structure and ground state.", "In our tests on five chlorides and bromides, the gap in r²SCAN with a U was up to 1.5 eV too narrow. We have tested no fluoride, whose gap may be several eV too narrow.", "r²SCAN+U can choose the wrong magnetic order, or give one to a crystal that really has none."], "caution": "Some of these results are doubtful; see the notes after them.", "values": {"mean_surface_energy_J_per_m2": null, "ionisation_energy_eV": null, "electron_affinity_eV": null}, "structure": {"cell": {"a": 5.193, "b": 9.758, "c": 6.492, "beta": 103.93}, "sites": [["Mn", "2a", 0, 0, 0], ["In", "2b", 0, 0.6518, 0.5], ["B", "2a", 0, 0.3004, 0], ["F", "4c", 0.1141, 0.214, 0.8731], ["F", "4c", 0.1992, 0.3829, 0.1244], ["F", "4c", 0.2428, 0.4958, 0.7261]], "relaxed_in": "r²SCAN+U (U = 1.7 eV on Mn)", "starting_structure": "a calculated one from the Alexandria database", "slab": {"atoms": 108, "thickness_A": 17.3, "surface_cell": {"a": 10.11, "b": 11.05, "gamma": 97.9}}}, "ground_state": {"method": "r²SCAN+U", "program": "dft", "energy_above_hull_meV_per_atom": 120, "magnetic_order": "ferromagnetic", "kind_of_order_is_decided_in_this_method": false}, "notes_on_the_results": {"notes": ["As cut, the slab has an electric field inside, from a polar cut or from charge that passes between its sides, and it wasn't relaxed. Another termination of this face needn't have one. Such a field tilts a slab's levels, and makes its energy depend on its thickness. So its figures are unreliable, and none is given as a value.", "The remaining notes are on the crystal's structure and ground state.", "The magnetic order is undecided, since the lowest states are too close to rank with confidence.", "The gap depends on the order: in r²SCAN+U and on the same k-points, another state, with opposed spins and no net moment, has a gap that is 0.08 eV wider."], "on_the_method": {"known_error": "None applies, since it gives no value."}}, "run_times": {"this_property": ["The learned potential PET-OMat, first guess at the structure, which DFT may not use (9 atoms): 9 s on 4 vCPUs (AMD EPYC).", "The learned potential PET-OMat, screening and relaxations of candidate slabs, 5 runs (at most 96 atoms): from 1.7 min (1 face) to 6.8 min (13 faces) on 16 vCPUs (AMD EPYC), summing to 14 min.", "r²SCAN+U single point, 18 runs (spin-polarised): from 12 s (18 atoms, 48 k-points) to 63 min (108 atoms, 30 k-points, cell with vacuum) on 16 vCPUs, summing to 2.6 h.", "r²SCAN+U single point, 3 runs (9 atoms, spin-polarised): from 28 s (108 k-points) to 31 s (72 k-points) on 4 vCPUs (Intel Xeon), summing to 89 s.", "r²SCAN+U relaxation in a fixed cell, 2 runs (8 k-points, spin-polarised, cell with vacuum): 74 s (36 atoms, 7 steps) and 5.0 min (54 atoms, 12 steps) on 16 vCPUs (Intel Xeon).", "r²SCAN+U single point with band energies (54 atoms, 12 k-points, bands at 18 k-points, spin-polarised, cell with vacuum): 2.2 min on 16 vCPUs (Intel Xeon).", "r²SCAN+U single point with band energies, 2 runs (9 atoms, bands at 1 k-point, spin-polarised): 18 s (36 k-points) and 19 s (48 k-points) on 4 vCPUs (Intel Xeon).", "HSE06 single point with band energies (9 atoms, 36 k-points, bands at 2 k-points, spin-polarised): 39 s on 16 vCPUs (Intel Xeon).", "Together these used 48 vCPU-hours.", "These runs were for 6 cuts of its faces together."]}}